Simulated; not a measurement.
{"formula": "ZnTa2O6", "space_group": "Pbcn", "property": "vacancy", "of": {"defect": "Ta vacancy", "site": ["Ta", "4c", 0, 0.444, 0.25], "charge": 0}, "method": {"name": "r²SCAN supercell, relaxed in a fixed cell", "program": "dft", "known_error": "In 25 pure metals the vacancy's energy was 0.3 eV from the measured one on average and up to 1.1 eV off, and five vacancies other than O's in compounds with a gap were 0.2 to 1.1 eV too low; no alloy or metallic compound was checked, and of magnetic compounds only two oxides, whose O vacancies were 0.3 and 0.9 eV too high."}, "notes": ["Those differ slightly, which adds to the error of any difference between the runs, and can by itself fail a check.", "It is in a supercell of 144 atoms that repeats every 10.1 Å.", "In the compound the chemical potential of Ta is at most its element's, and wherever it is lower, the vacancy costs less by as much.", "Only the neutral defect was calculated, though in a crystal with a gap a charged one may cost less.", "An element's sites are numbered in the order in which the structure lists them.", "The values leave out spin–orbit coupling.", "The remaining notes are on the crystal's structure and ground state.", "In a wide-gap oxide of Ti, V, Nb, Ta, Mo or W, the gap in r²SCAN is typically 0 to 15% below the measured edge of absorption, by our tests."], "caution": "Some of these results are doubtful; see the notes after them.", "structure": {"cell": {"a": 4.707, "b": 17.119, "c": 5.059}, "sites": [["Zn", "4c", 0, 0.1022, 0.25], ["Ta", "4c", 0, 0.444, 0.25], ["Ta", "4c", 0, 0.7802, 0.25], ["O", "8d", 0.2187, 0.4646, 0.5719], ["O", "8d", 0.2299, 0.1286, 0.5987], ["O", "8d", 0.239, 0.2106, 0.0738]], "relaxed_in": "r²SCAN", "starting_structure": "a measured one from the Crystallography Open Database"}, "values": {"formation_energy_with_its_atom_put_in_its_element_eV": 15.51, "the_same_with_no_atom_moved_eV": 19.24, "element_as": "bcc Ta (space group Im-3m)", "change_of_net_moment_muB": 1.0}, "ground_state": {"method": "r²SCAN", "program": "dft", "energy_above_hull_meV_per_atom": 0, "magnetic_order": "none"}, "notes_on_the_results": {"notes": ["Of the sites that DFT relaxed, the cheapest is Ta1.", "Relaxing moves the nearest atoms: 6 O by between 0.85 Å inwards and 0.25 Å outwards. That counts only the distance from the site, and the whole move is up to 1.75 Å. The distances that shorten by 0.4 Å or more, to under 3.6 Å, are 2 O–O from 2.85 to 1.35 Å, 1 O–Ta from 3.84 to 3.14 Å, 1 O–Ta from 4.74 to 3.25 Å, 1 O–Zn from 4.17 to 2.95 Å, 1 O–O from 2.80 to 2.25 Å, 1 O–O from 3.99 to 2.80 Å and 2 more, which may include new bonds.", "The crystal's gap in r²SCAN is 3.53 eV, and the vacancy leaves 1.0 empty states in it, about 1.4 eV above the valence band.", "Many real oxides, nitrides and halides trap a hole on one or two anions beside a cation's vacancy, and a functional without exact exchange tends to spread it. So such a vacancy's empty levels may lie much deeper in the gap, and nothing here shows that it is a shallow acceptor.", "A learned potential (PET-OMat) gave DFT its first guesses. It also pushed the atoms around this vacancy to look for other minima, and the lowest that it reached in that way led DFT to the form that counts. Such a search can miss a still lower one. 12 further starting structures for DFT had a new bond or two between the vacancy's anions. Those gave no clearly lower form. Also relaxed: Ta2 from a starting structure with bonded anions, 0.10 eV higher (its largest move is O's 1.78 Å and its shortest new contact is O–O at 1.33 Å); Ta2 from a pushed guess, 0.35 eV higher (its largest move is O's 1.91 Å and its shortest new contact is O–O at 1.30 Å); Ta2 from a starting structure with bonded anions, 0.42 eV higher (its largest move is O's 1.66 Å and its shortest new contact is O–O at 1.33 Å); Ta2 from a starting structure with bonded anions, 0.70 eV higher; Ta2 from a starting structure with bonded anions, 0.93 eV higher; Ta1 from a starting structure with bonded anions, 1.22 eV higher; Ta1 from a starting structure with bonded anions, 1.34 eV higher; Ta2 from a starting structure with bonded anions, 1.49 eV higher; Ta1 from a starting structure with bonded anions, 1.81 eV higher; Ta1 from a starting structure with bonded anions, 1.98 eV higher; Ta1 from the undistorted crystal, 2.79 eV higher; Ta2 from the undistorted crystal, 3.33 eV higher; and 1 more."]}, "run_times": {"this_property": ["Choice of a supercell: 1 s on 16 vCPUs (Intel Xeon).", "The learned potential PET-OMat, relaxations of a supercell with a vacancy (143 atoms, 2 defect positions): 3.2 min on 16 vCPUs (Intel Xeon).", "r²SCAN relaxation in a fixed cell, 34 runs (4 k-points): from 78 s (144 atoms, 7 steps) to 6.8 min (143 atoms, 19 steps) on 16 vCPUs (AMD EPYC), summing to 1.7 h.", "r²SCAN single point, 41 runs: from 13 s (36 atoms, 64 k-points) to 6.1 min (143 atoms, 4 k-points, spin-polarised) on 16 vCPUs (AMD EPYC), summing to 68 min.", "r²SCAN single point, with its SCF unconverged (143 atoms, 4 k-points, spin-polarised): 28 min on 16 vCPUs (AMD EPYC).", "r²SCAN single point (143 atoms, 4 k-points, spin-polarised): 17 min on 32 vCPUs (AMD EPYC).", "Together these used 63 vCPU-hours.", "Its runs, timed or not, include those on the perfect crystal, but not any shared ones behind its element's energy."]}}